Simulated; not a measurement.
{"formula": "Sn2ClF3", "space_group": "P2_13", "property": "elastic stiffness", "method": {"name": "r²SCAN, from the stresses under strains of about 1% with the atoms relaxed, at 0 K", "program": "dft", "known_error": "In our tests of r²SCAN on semiconductors and insulators without moments, the bulk modulus was typically 6% from the measured one (167 crystals), and the shear modulus 4%, mostly too high (57)."}, "notes": ["The constants are the independent ones, in Voigt's notation.", "The first three moduli are a polycrystal's, as Hill's means of Reuss's and Voigt's bounds, and they give the sound speeds and the Debye temperature. The hydrostatic bulk modulus is a single crystal's, in the limit of zero pressure. The minimum conductivity is Cahill's estimate of what vibrations alone would carry in the same solid fully disordered, at high temperature, and isn't the crystal's.", "An elastically stable crystal can still have unstable vibrations.", "The values leave out spin–orbit coupling.", "The remaining notes are on the crystal's structure and ground state.", "The gap of a halide in r²SCAN is typically 25 to 35% too narrow, by our tests."], "caution": "The crystal's structure or ground state is in some doubt; see the notes after the results.", "structure": {"cell": {"a": 7.828}, "sites": [["Sn", "4a", 0.0994, 0.0994, 0.0994], ["Sn", "4a", 0.4328, 0.4328, 0.4328], ["Cl", "4a", 0.7608, 0.7608, 0.7608], ["F", "12b", 0.1168, 0.1243, 0.3687]], "relaxed_in": "r²SCAN", "starting_structure": "a measured one from the Crystallography Open Database"}, "values": {"bulk_modulus_GPa": 21.1, "shear_modulus_GPa": 8.9, "young_modulus_GPa": 23.4, "poisson_ratio": 0.31, "elastically_stable": true, "elastic_constants_GPa": {"C11": 30.6, "C12": 16.3, "C44": 10.3}, "density_g_per_cm3": 4.57, "hydrostatic_bulk_modulus_GPa": 21.1, "bulk_modulus_bounds_GPa": [21.1, 21.1], "shear_modulus_bounds_GPa": [8.8, 9.0], "universal_anisotropy_index": 0.16, "bulk_over_shear_modulus": 2.37, "young_moduli_along_x_y_z_GPa": [19.3, 19.3, 19.3], "linear_compressibilities_along_x_y_z_per_TPa": [15.8, 15.8, 15.8], "longitudinal_sound_speed_km_per_s": 2.69, "transverse_sound_speed_km_per_s": 1.4, "mean_sound_speed_km_per_s": 1.56, "debye_temperature_K": 171, "minimum_lattice_thermal_conductivity_W_per_m_K": 0.41}, "ground_state": {"method": "r²SCAN", "program": "dft", "energy_above_hull_meV_per_atom": 0, "magnetic_order": "none"}, "notes_on_the_results": {"notes": ["The remaining notes are on the crystal's structure and ground state.", "The crystal's relaxation began in space group P2_12_12_1 with 24 atoms in the primitive cell, and ended within 0.03 Å of the higher symmetry of space group P2_13.", "Learned potentials relaxed some other structures of this formula and put them higher, and DFT didn't calculate them, so one may still be lower."]}, "run_times": {"this_property": ["r²SCAN relaxation in a fixed cell for the elastic constants, 7 runs (24 atoms, 36 k-points): from 15 s (1 step) to 49 s (6 steps) on 16 vCPUs (AMD EPYC), summing to 4.0 min."]}}